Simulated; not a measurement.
{"formula": "La4Bi2O9", "space_group": "P1", "property": "surface energy and band edges", "of": {"face": "(0 0 1)", "terminations": ["O, with La at 1.26 Å beneath it as cut", "O, with La at 1.16 Å beneath it as cut"]}, "method": {"name": "r²SCAN on a slab", "program": "dft"}, "notes": ["The cut breaks 5.9 La–O (2.30 to 2.41 Å) bonds per nm², for the two new faces together.", "The slab's two sides differ, so its energy and stress are their means, and any pair of numbers is in the order of the terminations.", "The slab is bare and stoichiometric. A learned potential (PET-OMat) chose its cut.", "The values leave out spin–orbit coupling.", "The remaining notes are on the crystal's structure and ground state.", "With spin–orbit coupling a gap in r²SCAN is usually too narrow, so it needn't be nearer the real one than the gap without."], "caution": "Some of these results are doubtful; see the notes after them.", "structure": {"cell": {"a": 5.815, "b": 5.842, "c": 9.325, "alpha": 108.78, "beta": 93.94, "gamma": 92.45}, "sites": [["La", "1a", 0, 0, 0], ["La", "1a", 0.0092, 0.3597, 0.723], ["La", "1a", 0.0465, 0.6783, 0.3611], ["La", "1a", 0.5638, 0.4941, 0.0176], ["Bi", "1a", 0.4609, 0.8434, 0.7441], ["Bi", "1a", 0.6219, 0.0811, 0.3179], ["O", "1a", 0.1668, 0.598, 0.5796], ["O", "1a", 0.2702, 0.1703, 0.8591], ["O", "1a", 0.2928, 0.7077, 0.9003], ["O", "1a", 0.3832, 0.7468, 0.2599], ["O", "1a", 0.7608, 0.6578, 0.844], ["O", "1a", 0.7666, 0.1747, 0.8648], ["O", "1a", 0.8241, 0.8332, 0.1748], ["O", "1a", 0.837, 0.3302, 0.2028], ["O", "1a", 0.8519, 0.0498, 0.4926]], "relaxed_in": "r²SCAN", "starting_structure": "a calculated one from the Materials Project", "slab": {"atoms": 45, "thickness_A": 26.4, "surface_cell": {"a": 5.81, "b": 5.84, "gamma": 92.5}}}, "values": {"mean_surface_energy_J_per_m2": null, "ionisation_energy_eV": null, "electron_affinity_eV": null}, "ground_state": {"method": "r²SCAN", "program": "dft", "energy_above_hull_meV_per_atom": 96, "magnetic_order": "none"}, "notes_on_the_results": {"notes": ["As cut, the slab has an electric field inside, from a polar cut or from charge that passes between its sides, and it wasn't relaxed. Another termination of this face needn't have one. Such a field tilts a slab's levels, and makes its energy depend on its thickness. So its figures are unreliable, and none is given as a value.", "The remaining notes are on the crystal's structure and ground state.", "The crystal's relaxation moved far from the starting structure.", "Without spin–orbit coupling, a wide gap in r²SCAN of an oxide of Bi is typically within about 10% of the measured edge of absorption."], "on_the_method": {"known_error": "None applies, since it gives no value."}}, "run_times": {"this_property": ["The learned potential PET-OMat, first guess at the structure, which DFT may not use (15 atoms): 17 s on 4 vCPUs (Intel Xeon).", "The learned potential PET-OMat, screening and relaxations of candidate slabs, 5 runs (at most 128 atoms): from 1.8 min (1 face) to 8.7 min (16 faces) on 16 vCPUs, summing to 16 min.", "r²SCAN single point, 20 runs: from 17 s (30 atoms, 32 k-points) to 7.9 min (90 atoms, 35 k-points, cell with vacuum) on 16 vCPUs (Intel Xeon), summing to 51 min.", "r²SCAN single point, 6 runs: from 21 s (15 atoms, 48 k-points) to 72 s (30 atoms, 6 k-points, cell with vacuum) on 4 vCPUs (Intel Xeon), summing to 3.6 min.", "r²SCAN single point (180 atoms, 20 k-points, cell with vacuum): 8.0 min on 32 vCPUs (AMD EPYC).", "r²SCAN relaxation in a fixed cell, 2 runs (6 k-points, cell with vacuum): 33 s (30 atoms, 9 steps) and 51 s (45 atoms, 10 steps) on 16 vCPUs (Intel Xeon).", "r²SCAN single point with band energies (45 atoms, 12 k-points, bands at 22 k-points, cell with vacuum): 99 s on 16 vCPUs (Intel Xeon).", "r²SCAN single point with band energies, 2 runs (15 atoms, bands at 1 k-point): 15 s (24 k-points) and 26 s (36 k-points) on 4 vCPUs (Intel Xeon).", "HSE06 single point with band energies (15 atoms, 36 k-points, bands at 3 k-points): 42 s on 16 vCPUs (AMD EPYC).", "HSE06 single point (30 atoms, 6 k-points, cell with vacuum): 77 s on 16 vCPUs (Intel Xeon).", "Together these used 24 vCPU-hours.", "These runs were for 7 cuts of its faces together."]}}